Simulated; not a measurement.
{"formula": "CrSnMoO6", "space_group": "P4_2nm", "property": "Mössbauer parameters", "of": {"nucleus": "119Sn"}, "method": {"name": "r²SCAN", "program": "dft", "known_error": "In our tests its isomer shifts missed 27 measured ones by 0.12 mm/s on average, and its splittings were typically a quarter off, and too large for tin(II)."}, "notes": ["The parameters are for atoms at rest. Velocities are for the γ ray of 23.87 keV. They are calculated without the U, on the structure and in the magnetic order that r²SCAN+U gave. The splitting has the sign of eQVzz, for the excited level's tabulated quadrupole moment Q of −132 mb (Stone, IAEA, INDC(NDS)-0833, 2021).", "The hyperfine field rests on the calculated magnetic order, leaves out its orbital and dipolar parts, and isn't given as a value. At Sb in Pd₂MnSb it was 15% too large (Phys. Rev. C 13, OSTI 7362589).", "The isomer shift is against CaSnO₃ or SnO₂, from the density at the nucleus by a straight line that is fitted to the measured shifts of 27 sites. How well it ranks similar crystals hasn't been tested.", "Spin–orbit coupling is left out, which can move the gradients at and beside Sn. In our tests it moved some heavy elements' by next to nothing, and Bi's in Bi₂Se₃ by over half.", "The gradients are those of the magnetic state, whose order, uneven filling of the orbitals or slight distortion can give a site a gradient or an asymmetry that the structure's symmetry forbids.", "The remaining notes are on the crystal's structure and ground state.", "The gap in r²SCAN+U may be too narrow, but a U on Mo or W can also open a gap in a crystal that is really a metal.", "r²SCAN+U can choose the wrong magnetic order, or give one to a crystal that really has none."], "caution": "The crystal's structure or ground state is in some doubt; see the notes after the results.", "values": {"sites": {"Sn": {"isomer_shift_mm_per_s": 0.19, "quadrupole_splitting_mm_per_s": -0.53, "Vzz_1e21_V_per_m2": 6.34, "asymmetry": 0.07, "Vzz_axis": "at right angles to c", "contact_hyperfine_field_T": null}}}, "structure": {"cell": {"a": 4.62, "c": 9.352}, "sites": [["Cr", "2a", 0, 0, 0], ["Sn", "2a", 0, 0, 0.3334], ["Mo", "2a", 0, 0, 0.6665], ["O", "4c", 0.1878, 0.1878, 0.8334], ["O", "4c", 0.1976, 0.1976, 0.5047], ["O", "4c", 0.2024, 0.2024, 0.1626]], "relaxed_in": "r²SCAN+U (U = 1 eV on Cr and 2.7 eV on Mo)", "starting_structure": "a calculated one from the Alexandria database"}, "ground_state": {"method": "r²SCAN+U", "program": "dft", "energy_above_hull_meV_per_atom": 15, "magnetic_order": "ferromagnetic"}, "notes_on_the_results": {"notes": ["At Sn the calculation gives a contact hyperfine field of +71.5 T, counted as positive along the crystal's net spin moment.", "By Löwdin's projections, Sn's valence shell holds 0.84 s and 1.45 p electrons, of which the p orbital along the axis of Vzz holds 0.46 electrons, and the two across it 0.49 each on average. These counts move charge from anions to cations, so they compare only between sites with like neighbours, and to about 0.03 electron. In our tests an imbalance of under 0.2 electron followed the gradient poorly. In a few test crystals an s electron was worth about +3.6 mm/s of shift, and a p electron −0.4.", "The remaining notes are on the crystal's structure and ground state.", "The gap depends on the magnetic order: on the k-points of the final runs in r²SCAN+U, an order with opposed spins at +1.6 meV per Cr or Mo atom has a gap about 0.4 eV wider than the given order's.", "The electrons with a U may settle in several states, and this is the lowest that a search found in this cell."]}, "run_times": {"this_property": ["r²SCAN single point, 3 runs (18 atoms, spin-polarised): from 32 s (75 k-points) to 84 s (192 k-points) on 4 vCPUs (AMD EPYC), summing to 3.1 min.", "r²SCAN single point with electric field gradients (18 atoms, 192 k-points, spin-polarised): 53 s on 4 vCPUs (AMD EPYC).", "Together these used 16 vCPU-minutes."]}}